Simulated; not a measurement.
{"formula": "C6H12CaO14P2", "space_group": "P-1", "property": "large polarons", "method": {"name": "r²SCAN+rVV10, by Fröhlich's model and Feynman's solution of it, from the band masses, the Born charges and the vibrations at Γ, with the response to a field in r²SCAN", "program": "dft", "known_error": "In our tests on six simple semiconductors and halides, the electrons' coupling lay within 20% of the value that follows from measurements in five (listed by Devreese, arXiv:cond-mat/0004497) and was half of it in CuCl (whose measured phonon we took from memory), and holes, edges of d or f bands and compounds of Pb, Bi or Po weren't tested."}, "notes": ["Masses are in electron masses, at the polar phonons' energy from each band edge, and α is the Fröhlich coupling. The model leaves out short-range forces, which can trap a carrier whatever its α.", "Here k is in the reciprocal vectors of the cell that is given.", "The remaining notes are on the crystal's structure and ground state.", "The gap in r²SCAN+rVV10 is typically 20 to 30% too narrow, by our tests."], "structure": {"cell": {"a": 5.369, "b": 5.566, "c": 11.431, "alpha": 82.79, "beta": 86.62, "gamma": 85.11}, "sites": [["Ca", "1a", 0, 0, 0], ["H", "2i", 0.0229, 0.0551, 0.6044], ["H", "2i", 0.2432, 0.0128, 0.2893], ["H", "2i", 0.2581, 0.185, 0.7655], ["H", "2i", 0.4061, 0.802, 0.8154], ["H", "2i", 0.4495, 0.1596, 0.866], ["H", "2i", 0.4918, 0.7077, 0.4874], ["C", "2i", 0.0042, 0.6893, 0.6681], ["C", "2i", 0.0787, 0.077, 0.339], ["C", "2i", 0.2285, 0.6035, 0.5985], ["P", "2i", 0.2791, 0.4672, 0.1462], ["O", "2i", 0.0987, 0.5001, 0.2642], ["O", "2i", 0.1769, 0.2907, 0.0784], ["O", "2i", 0.2978, 0.7259, 0.0924], ["O", "2i", 0.2903, 0.3841, 0.5988], ["O", "2i", 0.3079, 0.0821, 0.837], ["O", "2i", 0.3481, 0.776, 0.5378], ["O", "2i", 0.4587, 0.6294, 0.8049]], "relaxed_in": "r²SCAN+rVV10", "starting_structure": "a measured one from the Crystallography Open Database"}, "values": {"electron_frohlich_coupling": 7.92, "electron_polaron_binding_meV": null, "electron_polaron_mass_m_e": null, "hole_frohlich_coupling": null, "hole_polaron_binding_meV": null, "hole_polaron_mass_m_e": null, "mean_longitudinal_polar_phonon_meV": 56}, "ground_state": {"method": "r²SCAN+rVV10", "program": "dft", "energy_above_hull_meV_per_atom": 133, "magnetic_order": "none"}, "notes_on_the_results": {"notes": ["ε∞ is 2.51 and ε₀ is 4.85, and 1/ε∞ − 1/ε₀, as a mean over directions, is 0.190. The longitudinal polar modes that screen most lie between 12 and 209 meV. One mean stands for them only roughly.", "Electrons, at the zone-boundary point k = (0.5, 0, 0): the conductivity mass is 3.3, and α uses ⟨√m⟩² = 4.9. Summed over the polar modes, α is 7.92, and with a mean phonon of 54 meV the length √(ħ/2mω) is 3.8 Å. The polaron is bound by 513 meV, and its mass is 650. With the band's anisotropy, the coupling is taken to add to the polaron's mass as α = 11.17 would in a round band. By direction and band, the masses run from about 1.4 to 29 or more, so one mass stands for them only roughly. The polaron's binding and mass count as no value, since so strongly coupled a carrier may well trap itself and hop, which a large polaron's model doesn't describe.", "Holes, at a point near k = (−0.13, 0.4, 0.46): the conductivity mass is 16, and α uses ⟨√m⟩² = 18. Summed over the polar modes, α is 14.82, and with a mean phonon of 55 meV the length √(ħ/2mω) is 1.9 Å. The polaron is bound by 1440 meV, and its mass is 17000. By direction and band, the masses run from about 9.3 to 39 or more, so one mass stands for them only roughly. The polaron's binding and mass are unsure, since so strongly coupled a carrier may well trap itself and hop, which a large polaron's model doesn't describe. None of these numbers for the holes counts as a value, since in r²SCAN+rVV10 another valley at the zone-boundary point k = (0.5, 0.5, 0.5), or a flat stretch of the band, lies within 0.05 eV of their edge, and the model leaves that out.", "The remaining notes are on the crystal's structure and ground state.", "Its volume ends 7% smaller than in the measured structure from which it began. The calculation leaves out thermal and zero-point expansion."]}, "run_times": {"this_property": ["r²SCAN+rVV10 finite-difference Γ-point phonons with their ground state (35 atoms, 32 k-points): 11 min on 16 vCPUs (Intel Xeon).", "r²SCAN DFPT permittivity and Born charges with their ground state (35 atoms, 32 k-points, further k-points of its own for the field's response): 35 s on 16 vCPUs (Intel Xeon).", "r²SCAN+rVV10 single point with band energies, 5 runs (35 atoms, 32 k-points): from 6 s (bands at 22 k-points) to 74 s (bands at 393 k-points) on 16 vCPUs, summing to 2.0 min.", "Together these used 3.7 vCPU-hours."]}}